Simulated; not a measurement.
{"material": "amorphous Si₄₀Hf₃₁Zr₂₉ oxide", "family": "amorphous high-κ oxides", "design": {"base": "Hf", "second": "Zr", "second_percent": 29, "third": "Si", "third_percent": 40, "fourth": null, "fourth_percent": 0, "nitrogen": 0}, "nominal_atomic_percent": {"Hf": 10.33, "O": 66.67, "Si": 13.33, "Zr": 9.67}, "method": "One cell of this glass, which learned potentials quenched from the melt and DFT then relaxed. One cell's values scatter about the glass's. Springs kept the hot anions from pairing. So fast a quench leaves more disorder than a real glass has, and the composition may really crystallise or unmix. VASP then calculated the cells in r²SCAN+rVV10 at one k-point, without spin. A cell counts as relaxed if no force is over 0.15 eV/Å. A learned potential proposes how the ions follow a strain or a field, and directions in which it slides are pinned. That can leave one cell's modulus a fifth too high. The moduli are Voigt's averages, an upper bound. Neighbours are counted within 1.32 times the cation's usual distance to its three nearest anions, and their means are over the cations. The mean bond length averages each kind of bond's median. The formation energy is from the elements' crystals and molecules, whose runs had their own cutoff and k-meshes, with no correction. The electrons' responses are plain r²SCAN's. The spectrum is of independent electrons on a finer mesh, with the empty bands raised by HSE06's shift. Tauc's line is fitted where α is 30,000 to 200,000 per cm, and no gap is given where it ends well below the cells' lowest transitions. The index is at 633 nm, from ε∞ in a finite field, with that spectrum's dispersion.", "check_against_measurements": {"summary": "Against measurements on dense films and bulk glasses of oxides and oxynitrides, this method's mean error, and its root-mean-square error in a change, were: density 1% low and 5% (45 cases); Young's modulus 18% low and 21% (29 cases); index 1% high and 3% (34 cases); dielectric constant κ 3% low and 37% (76 cases); Tauc gap 13% low and 23% (31 cases, and 1 with no value). Over amorphous materials of all sorts, they were 1% high and 2% for 50 bond lengths, and 1% high and 13% for 53 coordination numbers. No formation energy or thermal conductivity was compared.", "properties": {"density": {"bar": "met", "least_change_taken_as_resolved": "12%"}, "Young's modulus": {"bar": "missed, with an error in a change of 21% (23% among films), against a bar of 11% and 64% for predicting no change", "least_change_taken_as_resolved": "26%"}, "refractive index": {"bar": "missed, with an error in a change of 4.1% among films, against a bar of 3.5% and 19% for predicting no change", "least_change_taken_as_resolved": "7%"}, "dielectric constant κ": {"bar": "missed, with an error in a change of 37% (45% among films), against a bar of 15% and 90% for predicting no change", "least_change_taken_as_resolved": "57%"}, "Tauc gap": {"bar": "missed, with an error in a change of 23%, against a bar of 9% and 39% for predicting no change", "least_change_taken_as_resolved": "26%"}, "mean bond length": {"bar": "missed, with an error in a change of 2.7% among films, against a bar of 2% and 22% for predicting no change", "least_change_taken_as_resolved": "4%"}, "mean coordination number": {"bar": "missed, with an error in a change of 13% (15% among films), against a bar of 10% and 69% for predicting no change", "least_change_taken_as_resolved": "17%"}}}, "atoms_in_the_cell": {"Hf": 10, "O": 68, "Si": 14, "Zr": 10}, "density_g_per_cm3": 5.123, "youngs_modulus_gpa": 71.957, "mean_coordination": 5.088, "mean_bond_length_angstrom": 1.948, "formation_energy_ev_per_atom": -3.343, "bulk_modulus_gpa": 60.298, "shear_modulus_gpa": 27.652, "failures": [], "structure_from_the_learned_potential": {"cubic_cell_side_angstrom": 11.096, "positions_angstrom": {"Hf": [[9.465, 4.084, 10.609], [5.822, 4.103, 4.659], [10.706, 7.418, 0.135], [7.993, 0.848, 8.863], [3.486, 10.928, 1.444], [10.079, 0.773, 0.393], [2.256, 8.037, 2.615], [1.362, 8.263, 8.584], [7.474, 1.358, 5.63], [4.626, 10.96, 6.803]], "O": [[9.145, 4.503, 8.749], [10.703, 3.417, 6.539], [1.972, 7.763, 6.792], [7.9, 2.217, 2.293], [1.926, 4.823, 8.059], [5.713, 2.001, 4.535], [3.51, 7.807, 4.568], [8.383, 0.022, 4.598], [1.196, 10.202, 8.658], [6.691, 5.829, 4.734], [9.823, 0.411, 2.403], [7.567, 4.143, 0.481], [3.467, 1.379, 0.104], [9.579, 5.92, 0.247], [1.188, 6.553, 9.957], [3.045, 8.405, 9.575], [7.977, 11.031, 0.104], [3.887, 1.636, 7.242], [5.089, 4.209, 2.831], [6.526, 0.439, 7.167], [0.417, 4.019, 10.194], [4.485, 3.736, 8.415], [7.107, 8.388, 0.337], [7.436, 7.38, 7.616], [0.945, 0.717, 0.561], [6.165, 1.398, 9.719], [2.818, 4.378, 10.557], [5.607, 0.77, 2.018], [10.455, 8.006, 9.126], [10.403, 0.768, 9.424], [6.622, 4.063, 6.832], [9.301, 5.711, 5.72], [5.459, 10.751, 4.661], [2.32, 3.466, 1.853], [7.352, 8.324, 4.827], [7.863, 9.769, 2.383], [3.474, 0.723, 3.252], [1.829, 2.569, 5.571], [10.02, 9.211, 3.691], [10.462, 2.714, 1.074], [0.743, 7.232, 1.706], [1.336, 8.955, 4.465], [5.29, 8.752, 6.566], [10.398, 8.69, 6.257], [5.235, 3.403, 0.101], [5.455, 5.945, 0.376], [10.634, 1.631, 4.602], [6.546, 4.952, 9.314], [3.52, 6.725, 1.762], [0.383, 0.928, 7.027], [4.618, 9.67, 0.096], [0.049, 6.873, 4.378], [2.065, 9.602, 1.53], [5.557, 8.415, 9.101], [9.7, 9.189, 0.505], [8.819, 6.555, 3.274], [4.234, 10.73, 8.804], [4.444, 9.203, 2.547], [3.057, 10.074, 5.993], [4.139, 4.385, 5.615], [5.108, 6.233, 7.568], [10.347, 4.438, 3.509], [8.523, 1.955, 7.288], [6.236, 7.409, 2.853], [1.871, 1.758, 9.136], [8.421, 10.085, 8.423], [8.592, 2.121, 10.487], [8.118, 3.131, 4.849]], "Si": [[0.731, 0.665, 8.586], [1.623, 5.003, 9.623], [0.324, 2.116, 5.918], [7.429, 6.983, 3.927], [5.043, 0.861, 3.559], [10.894, 8.431, 4.761], [9.034, 10.414, 3.31], [5.858, 7.677, 7.676], [8.125, 9.533, 0.78], [4.335, 9.335, 9.629], [6.241, 4.687, 10.856], [9.93, 5.794, 4.233], [2.532, 8.637, 5.583], [5.682, 4.75, 7.961]], "Zr": [[4.227, 1.863, 9.387], [8.892, 4.086, 6.845], [5.336, 7.88, 1.117], [5.402, 8.735, 4.38], [3.803, 4.687, 1.424], [6.847, 1.971, 0.717], [9.653, 2.606, 3.189], [9.078, 8.449, 7.736], [1.543, 2.594, 0.276], [2.932, 3.532, 6.849]]}}, "structure_relaxed_by_dft": {"cubic_cell_side_angstrom": 11.064, "positions_angstrom": {"Hf": [[9.465, 4.048, 10.592], [5.879, 4.067, 4.599], [10.742, 7.373, 0.213], [7.865, 0.85, 8.85], [3.098, 10.872, 1.363], [10.085, 0.694, 0.417], [2.198, 7.882, 2.626], [1.422, 8.177, 8.602], [7.42, 1.348, 5.625], [4.551, 10.993, 6.751]], "O": [[9.15, 4.508, 8.743], [10.675, 3.371, 6.562], [1.908, 7.705, 6.772], [7.94, 2.249, 2.26], [1.92, 4.826, 8.024], [5.624, 1.958, 4.555], [3.468, 7.728, 4.588], [8.317, 0.004, 4.601], [1.311, 10.129, 8.67], [6.645, 5.838, 4.609], [9.801, 0.385, 2.429], [7.56, 4.149, 0.453], [3.466, 1.445, 0.165], [9.564, 5.916, 0.202], [1.262, 6.5, 10.011], [3.161, 8.294, 9.482], [8.007, 11.007, 0.11], [3.876, 1.719, 7.212], [5.173, 4.098, 2.745], [6.476, 0.418, 7.158], [0.439, 3.98, 10.173], [4.478, 3.815, 8.348], [7.014, 8.419, 0.307], [7.45, 7.421, 7.582], [1.112, 0.638, 0.817], [6.1, 1.374, 9.736], [2.848, 4.252, 10.495], [5.648, 0.839, 2.023], [10.497, 7.98, 9.168], [10.586, 0.758, 9.535], [6.616, 4.117, 6.774], [9.234, 5.665, 5.682], [5.337, 10.703, 4.6], [2.293, 3.517, 1.884], [7.293, 8.331, 4.769], [7.813, 9.743, 2.374], [3.389, 0.711, 3.145], [1.832, 2.565, 5.525], [9.957, 9.153, 3.691], [10.49, 2.633, 1.062], [0.703, 6.943, 1.816], [1.318, 8.934, 4.438], [5.268, 8.791, 6.522], [10.367, 8.715, 6.271], [5.243, 3.431, 0.025], [5.436, 5.963, 0.339], [10.578, 1.582, 4.645], [6.569, 4.995, 9.243], [3.516, 6.631, 1.778], [0.457, 0.902, 7.051], [4.476, 9.735, 0.091], [0.037, 6.851, 4.43], [1.901, 9.274, 1.325], [5.628, 8.553, 9.053], [9.678, 9.147, 0.545], [8.799, 6.564, 3.226], [4.167, 10.765, 8.748], [4.241, 9.138, 2.528], [2.997, 10.031, 6.007], [4.18, 4.417, 5.524], [5.111, 6.314, 7.543], [10.315, 4.422, 3.487], [8.451, 1.96, 7.29], [6.196, 7.457, 2.769], [1.96, 1.729, 9.158], [8.489, 10.103, 8.456], [8.591, 2.096, 10.423], [8.051, 3.109, 4.825]], "Si": [[0.857, 0.624, 8.594], [1.648, 4.953, 9.598], [0.347, 2.081, 5.93], [7.39, 7.014, 3.84], [4.961, 0.853, 3.493], [10.848, 8.417, 4.775], [8.979, 10.366, 3.32], [5.874, 7.756, 7.641], [8.088, 9.494, 0.777], [4.333, 9.381, 9.575], [6.255, 4.729, 10.783], [9.885, 5.784, 4.205], [2.493, 8.588, 5.579], [5.677, 4.822, 7.901]], "Zr": [[4.17, 1.97, 9.4], [8.87, 4.07, 6.854], [5.219, 7.909, 1.077], [5.319, 8.702, 4.341], [3.848, 4.638, 1.403], [6.809, 1.983, 0.724], [9.654, 2.575, 3.193], [9.113, 8.44, 7.789], [1.554, 2.591, 0.338], [2.957, 3.589, 6.754]]}}, "run_times": ["melt and quench on the learned potential PET-MAD-S 1.6 (with VASP's single points, to correct its pressure), 6 runs (96 to 102 atoms): 5,330 to 8,624 s each on 4 vCPUs (AMD EPYC).", "r²SCAN+rVV10 relaxation in VASP, 6 runs (96 to 102 atoms): 394 to 702 s each on 16 vCPUs (AMD EPYC).", "r²SCAN response to a field in VASP, 4 runs (96 to 99 atoms): 677 to 2,765 s each on 16 vCPUs (AMD EPYC, Intel Xeon).", "r²SCAN+rVV10 force constants in VASP, 4 runs (96 to 99 atoms): 573 to 814 s each on 16 vCPUs (AMD EPYC, Intel Xeon).", "r²SCAN+rVV10 elastic constants in VASP, 6 runs (96 to 102 atoms): 546 to 1,934 s each on 16 vCPUs (AMD EPYC, Intel Xeon).", "HSE06 levels in VASP, 4 runs (96 to 99 atoms): 173 to 276 s each on 16 vCPUs (AMD EPYC, Intel Xeon).", "r²SCAN optical spectrum in VASP, 4 runs (96 to 99 atoms): 380 to 894 s each on 16 vCPUs (AMD EPYC, Intel Xeon)."]}